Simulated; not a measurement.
{"formula": "BaSr2RuO5", "space_group": "Immm", "property": "magnetic moments under pressure", "method": {"name": "r²SCAN, from cells of slightly less and more volume with the shape and atoms relaxed, at 0 K", "program": "dft", "known_error": "In our tests of r²SCAN on three strongly magnetic metals, the net moment's fall with pressure was within 12% of the measured one in two of them, but three times too small in YFe₂, and in 29 crystals whose d ln m/d ln V was 1 or more, another meta-GGA found no magnetic order in half, and typically differed by a factor of two in the rest."}, "notes": ["The remaining notes are on the crystal's structure and ground state.", "Without a U, r²SCAN can turn an insulating oxide or halide with moments into a metal.", "r²SCAN can give a metal moments that are too large, or that the real one lacks, and can choose the wrong order."], "caution": "The crystal's structure or ground state is in some doubt; see the notes after the results.", "structure": {"cell": {"a": 3.916, "b": 5.961, "c": 11.73}, "sites": [["Ba", "2a", 0, 0, 0], ["Sr", "4j", 0.5, 0, 0.2885], ["Ru", "2c", 0.5, 0.5, 0], ["O", "2d", 0.5, 0, 0.5], ["O", "8l", 0, 0.2353, 0.3739]], "relaxed_in": "r²SCAN", "starting_structure": "a calculated one from the Alexandria database"}, "values": {"log_moment_slope_with_log_volume": 0.12, "hydrostatic_bulk_modulus_GPa": 117}, "ground_state": {"method": "r²SCAN", "program": "dft", "energy_above_hull_meV_per_atom": 0, "magnetic_order": "antiferromagnetic"}, "notes_on_the_results": {"notes": ["With 2% less and more volume (steps of 0.02 in ln V), and the shape and atoms relaxed, in the same magnetic order, the pressure changes by +2.46 and −2.24 GPa, which is a bulk modulus of 117 GPa. Each 1% of volume changes a by 0.29%, b by 0.41% and c by 0.31%.", "The integral of the spin density's size, which is 0.23 μB per atom, changes by −0.24% when squeezed and by +0.23% when stretched, so d ln m/d ln V is 0.12.", "The remaining notes are on the crystal's structure and ground state.", "The ground state leaves out spin–orbit coupling, which is strong on Ru, and can change or remove the moments, and with them the order and any gap."]}, "run_times": {"this_property": ["r²SCAN relaxation in a fixed cell, 7 runs (18 atoms, 400 k-points, spin-polarised): from 66 s (2 steps) to 2.5 min (4 steps) on 16 vCPUs (AMD EPYC), summing to 13 min."]}}